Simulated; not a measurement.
{"formula": "Sr2BiInSe5", "space_group": "Cmc2_1", "property": "refractive index and optical absorption", "method": {"name": "r²SCAN+rVV10 by independent particles, moved to HSE06's gap, without excitons, local fields, phonons or spin–orbit coupling", "program": "dft", "known_error": "In our tests on 54 crystals with direct gaps over 1.2 eV, it missed the refractive index measured below the gap by 3% on average, while Abbe numbers were about a quarter too high, and absorption near the edge was often only half the measured."}, "notes": ["If p, d or f levels of Bi form a band edge, spin–orbit coupling mixes them, which can shrink the spread between polarisations.", "The onsets share the error of HSE06's gap. In our tests on 56 compounds of Tl, Pb or Bi, HSE06 without spin–orbit coupling missed the measured gap by 0.5 eV on average, and was usually too wide.", "The remaining notes are on the crystal's structure and ground state.", "With spin–orbit coupling a gap in r²SCAN+rVV10 is usually too narrow, so it needn't be nearer the real one than the gap without."], "caution": "Some of these results are doubtful; see the notes after them.", "structure": {"cell": {"a": 4.209, "b": 18.587, "c": 12.927}, "sites": [["Sr", "4a", 0, 0.1114, 0], ["Sr", "4a", 0, 0.1281, 0.3684], ["Bi", "4a", 0, 0.216, 0.6588], ["In", "4a", 0, 0.4441, 0.2399], ["Se", "4a", 0, 0.045, 0.6226], ["Se", "4a", 0, 0.282, 0.0065], ["Se", "4a", 0, 0.3128, 0.3222], ["Se", "4a", 0, 0.3627, 0.6812], ["Se", "4a", 0, 0.494, 0.9143]], "relaxed_in": "r²SCAN+rVV10", "starting_structure": "a calculated one from the Alexandria database"}, "values": {"refractive_index_at_long_wavelengths": 2.81, "electronic_permittivity": 7.88, "refractive_index_at_589_nm": 3.2, "refractive_index_at_589_nm_by_polarisation": {"along a": 3.28, "along b": 3.07, "along c": 3.23}, "birefringence_at_long_wavelengths": 0.146, "birefringence_at_589_nm": 0.216, "abbe_number": null, "onset_of_direct_absorption_at_1_per_μm_eV": 2.32, "onset_above_band_gap_eV": 0.52, "onset_of_direct_absorption_at_10_per_μm_eV": 2.88, "direct_absorption_at_589_nm_per_μm": 0.27, "efficiency_of_an_ideal_solar_cell_0.5_μm_thick_by_direct_absorption_percent": 13.8}, "ground_state": {"method": "r²SCAN+rVV10", "program": "dft", "energy_above_hull_meV_per_atom": 0, "magnetic_order": "none"}, "notes_on_the_results": {"notes": ["Every transition is moved up by 0.39 eV, which makes the least direct gap 2.07 eV, as in HSE06. The band gap in HSE06 is 1.80 eV, and without phonons nothing is absorbed between the two.", "The transition across r²SCAN+rVV10's least direct gap, at Γ, is allowed: its Kane energy 2|p|²/m is 1.09 eV, as a mean over polarisations (0.00 along a, 3.3 along b and 0.00 along c).", "Some polarisation reaches 1 per μm at 2.12 eV, and at 2.36 eV all of them do, a spread of 0.24 eV. By axis, it is first reached at 2.36 eV along a, 2.12 eV along b and 2.34 eV along c.", "Up to 9 eV, the mean ε₂, smoothed by 0.1 eV, has a peak of 15 at 4.2 eV.", "Light of 589 nm lies above the direct gap, so the index there is the real part of a complex one, which we haven't tested and which can change fast with the wavelength. The mean index rises by 0.4085 from 656 to 486 nm, for an Abbe number of 5.4, which doesn't count, since the crystal absorbs at or near those wavelengths.", "Sunlight (AM1.5G) offers 19.6 mA/cm² above the band gap of 1.80 eV, of which a film 500 nm thick on a mirror, with no reflection at its front, absorbs 10.1 by direct transitions. With only the radiative loss of a perfect absorber with that gap, a film's efficiency would be 13.8%.", "Spin–orbit coupling, which is left out, narrows the least direct gap by 0.22 eV, and may move the onsets by as much. The absorption at 589 nm could then be much stronger.", "The remaining notes are on the crystal's structure and ground state.", "Spin–orbit coupling narrows the gap in r²SCAN+rVV10 little, if at all. In our tests on such compounds of Pb, Bi or Po, that gap was typically 20 to 30% narrower than HSE06's, which may itself be too wide."]}, "run_times": {"this_property": ["HSE06 single point with band energies (18 atoms, 60 k-points, bands at 4 k-points): 78 s on 32 vCPUs (AMD EPYC).", "r²SCAN+rVV10 single point with independent-particle optics (18 atoms, 40 k-points, 20-point k-mesh for the optics, 238 bands, k·p interpolation between the k-points): 3.2 min on 4 vCPUs (AMD EPYC).", "r²SCAN+rVV10 single point with independent-particle optics (18 atoms, 40 k-points, 1 k-point for the optics, 53 empty bands): 1.7 min on 4 vCPUs (AMD EPYC).", "Together these used 61 vCPU-minutes."]}}